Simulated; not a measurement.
{"formula": "(C12H14N2)Cl2", "space_group": "P-1", "property": "effective masses", "method": {"name": "r²SCAN+rVV10 without spin–orbit coupling or phonons, as the bare bands' conductivity masses, averaged over each edge's carriers at 300 K", "program": "The DFT code and BoltzTraP2 26.3.1"}, "notes": ["A carrier's mass is the harmonic mean over directions.", "The distance to the next band is the least at one k-point, among the states within 0.1 eV of the edge.", "Coordinates of k are in the reciprocal axes of the conventional cell.", "The remaining notes are on the crystal's structure and ground state.", "In a crystal of molecules, the gap in r²SCAN+rVV10 was typically 35 to 45% narrower than by G₀W₀ in our tests."], "caution": "Some of these results are doubtful; see the notes after them.", "structure": {"cell": {"a": 5.078, "b": 7.188, "c": 8.353, "alpha": 94.29, "beta": 102.86, "gamma": 98.97}, "sites": [["C", "2i", 0.0192, 0.4273, 0.0565], ["C", "2i", 0.0488, 0.7255, 0.7037], ["C", "2i", 0.0963, 0.5858, 0.8082], ["C", "2i", 0.1174, 0.1468, 0.2603], ["C", "2i", 0.1711, 0.7403, 0.5584], ["C", "2i", 0.2266, 0.1635, 0.1247], ["H", "2i", 0.0099, 0.7411, 0.4471], ["H", "2i", 0.1616, 0.035, 0.3364], ["H", "2i", 0.2243, 0.4858, 0.781], ["H", "2i", 0.2669, 0.2958, 0.925], ["H", "2i", 0.2836, 0.6263, 0.5403], ["H", "2i", 0.311, 0.8763, 0.5751], ["H", "2i", 0.3557, 0.0685, 0.0899], ["N", "2i", 0.1765, 0.3, 0.0272], ["Cl", "2i", 0.4705, 0.2214, 0.7612]], "relaxed_in": "r²SCAN+rVV10", "starting_structure": "a measured one from the Crystallography Open Database"}, "values": {"electron_mass_mₑ": 2.3, "electron_masses_by_direction_mₑ": {"at 22° from [110]": 1.3, "at 15° from [011]": 2.8, "at 20° from a": 4.6}, "electron_density_of_states_mass_mₑ": 2.3, "effective_density_of_conduction_states_at_300_K_per_cm3": 8.9e+19, "conduction_bottom_at": "zone-boundary point k = (0.5, 0, 0)", "distance_to_the_next_conduction_band_eV": 0.78, "hole_mass_mₑ": 7.2, "hole_masses_by_direction_mₑ": {"along [110]": 3.5, "at 26° from [1−11]": 11, "at 18° from [1−1−1]": 23}, "hole_density_of_states_mass_mₑ": 10, "effective_density_of_valence_states_at_300_K_per_cm3": 7.9e+20, "valence_top_at": "near k = (0.42, −0.08, 0.17)", "distance_to_the_next_valence_band_eV": 0.06}, "ground_state": {"method": "r²SCAN+rVV10", "program": "dft", "energy_above_hull_meV_per_atom": 174, "magnetic_order": "none"}, "notes_on_the_results": {"notes": ["The remaining notes are on the crystal's structure and ground state.", "Its volume ends 6% smaller than in the measured structure from which it began. The calculation leaves out thermal and zero-point expansion.", "Another structure of this formula, a measured one (COD 1556810) in space group P-1 too, made of separate Cl and C₁₂H₁₄N₂ groups whose atoms are bonded differently, lies 23 meV per atom below the crystal."], "on_the_method": {"known_error": "We have no test on crystals of molecules or on bands as narrow as its holes', whose masses depend strongly on the functional, and whose real carriers often hop as small polarons."}}, "run_times": {"this_property": ["r²SCAN+rVV10 single point with band energies, 6 runs (30 atoms, 40 k-points): from 5 s (bands at 1 k-point) to 16 s (bands at 320 k-points) on 16 vCPUs, summing to 65 s.", "BoltzTraP2, band interpolation and Boltzmann transport (30 atoms, 7 bands, 483 irreducible k-points): 8 s on 4 vCPUs (AMD EPYC).", "Together these used 18 vCPU-minutes."]}}